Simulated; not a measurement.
{"formula": "CuInO2", "space_group": "R-3m", "property": "point defect", "of": {"defect": "In on Cu's site"}, "method": {"name": "DD-RSH-CAM supercell at one k-point, with the atoms held where r²SCAN left them after a search in PBEsol, and corrected for its size", "program": "VASP 6.6.1, with our DFT code for the band gap and the permittivities, and pydefect 0.10.1 for the correction", "known_error": "This sort of defect wasn't checked systematically, but donors' levels deeper than 0.1 eV were 0.4 eV from measured ones on average, and anion vacancies' 0.2 eV."}, "notes": ["Charges from +2 to 0 were calculated, in a supercell of 64 atoms whose images lie 9.6 Å apart. There, at one mean-value k-point, away from Γ, VASP relaxed six defect structures with PBEsol, and then, with r²SCAN, the best at each charge that the defect held. A relaxation stops, often at its first step in the second functional, once it is predicted to gain under 4 meV more in the first or 8 meV in the second, and that gain is counted. One that runs out of steps may have up to 50 meV left. The size correction (after Kumagai and Oba) uses a static permittivity of 6.7 to 9.0 by axis.", "Only the nearest neighbours are listed, so longer bonds may be left out.", "The remaining notes are on the crystal's structure and ground state.", "r²SCAN binds monovalent Cu in oxides too weakly against divalent Cu and the metal, by about 0.1 eV for each Cu atom in our test against measurement. So it makes Cu₂O unstable against CuO and Cu, though the real one is stable.", "r²SCAN puts Cu's and Ag's filled d levels too high, so such a compound's gap is typically 0.8 to 1.5 eV too narrow, and can close."], "caution": "Some of these results are doubtful; see the notes after them.", "structure": {"cell": {"a": 3.307, "c": 17.318}, "sites": [["Cu", "3a", 0, 0, 0], ["In", "3b", 0, 0, 0.5], ["O", "6c", 0, 0, 0.1056]], "relaxed_in": "r²SCAN", "starting_structure": "a measured one from the Crystallography Open Database"}, "values": {"host_band_gap_eV": 2.49, "stable_charges": [2, 1, 0], "further_charges_may_be_stable": true, "transition_levels": [{"charges": "+2/+1", "above_valence_band_eV": 0.27, "below_conduction_band_eV": 2.22}, {"charges": "+1/0", "above_valence_band_eV": 2.05, "below_conduction_band_eV": 0.45}]}, "ground_state": {"method": "r²SCAN", "program": "our DFT code", "energy_above_hull_meV_per_atom": 21, "magnetic_order": "none"}, "notes_on_the_results": {"notes": ["VASP then ran DD-RSH-CAM on three of the defect's structures and on the perfect cell, with the atoms held. Those are the states that were stable in r²SCAN or might become so, and the hybrid hasn't tested any other charge. The valence-band top is the perfect cell's highest level, moved by r²SCAN's step from its k-point to the true top, and the gap of 2.5 eV is DD-RSH-CAM's by our DFT code. DD-RSH-CAM's share of exact exchange falls from 100% at short range to 20% at long range, which is the inverse of the crystal's electronic permittivity, and is half way between at 0.4 Å. In our tests DD-RSH-CAM gives Cu₂O its measured gap, but makes those of CuCl, CuBr and CuI 0.5 to 0.8 eV too wide.", "As the Fermi level rises through the gap, the defect's charge goes from +2 to +1, then 0. (+2/+1) lies 0.27 eV above the valence-band top and 2.22 eV below the conduction-band bottom. (+1/0) lies 2.05 eV above the valence-band top and 0.45 eV below the conduction-band bottom. No negative state was found to be stable in the gap.", "Counting from the valence-band top, the study from r²SCAN's energies, in HSE06's gap of 1.7 eV, has (+2/+1) at 0.50 eV; (+1/0) at 1.18 eV. That puts (+2/+1) 1.18 eV and (+1/0) 0.51 eV below HSE06's conduction-band bottom.", "At a charge of +2, it has 2 O at 2.03 Å, where Cu had 2 O at 1.83 Å, and lies 0.9 Å off the site. At a charge of +1, with one unpaired electron and 61% of the atoms' spin on two Cu, it has 2 O at 2.09 Å, where Cu had 2 O at 1.83 Å, and lies 0.9 Å off the site. At a charge of 0, it has 2 O at 2.15 Å, where Cu had 2 O at 1.83 Å, and lies 0.9 Å off the site.", "At a charge of +2, DD-RSH-CAM leaves a force of 0.8 eV/Å, net of any in the perfect cell, on an atom, so that state might gain up to some tenths of an eV by relaxing.", "No run was made at a negative charge, since the search stops where PBEsol shows no level of the defect's own for more electrons, so such a state isn't ruled out. That near the valence-band top, and at so high a charge, (+2/+1) may not lie in the gap at all, given the error of the correction for the cell's size."]}, "run_times": {"this_property": ["Our DFT code, r²SCAN DFPT permittivity and Born charges with their ground state (4 atoms, 500 k-points, further k-points of its own for the field's response): 21 s on 4 vCPUs (AMD EPYC).", "Our DFT code, RPA@r²SCAN dielectric matrix at one q-point with its ground state (4 atoms, 16 k-points, 491 empty bands, 150 eV screening cutoff): 3 s on 4 vCPUs (AMD EPYC).", "Our DFT code, DD-RSH-CAM single point (4 atoms, 256 k-points): 18 s on 16 vCPUs (AMD EPYC).", "Our DFT code, DD-RSH-CAM's screened stand-in single point with band energies (4 atoms, 256 k-points, bands at 2 k-points): 28 s on 16 vCPUs (AMD EPYC).", "Our DFT code, r²SCAN single point (4 atoms, 196 k-points): 5 s on 4 vCPUs (AMD EPYC).", "Our DFT code, HSE06 single point with band energies (4 atoms, 256 k-points, bands at 2 k-points): 20 s on 16 vCPUs (AMD EPYC).", "Our DFT code, r²SCAN single point with band energies (4 atoms, 432 k-points, bands at 4 k-points): 5 s on 4 vCPUs (AMD EPYC).", "Our DFT code, r²SCAN DFPT Γ-point phonons, permittivity and Born charges with their ground state (4 atoms, 500 k-points, further k-points of its own for the field's response): 23 s on 16 vCPUs (AMD EPYC).", "pydefect, finite-size charge corrections, 7 runs: 2 to 3 s each on 4 vCPUs (AMD EPYC), summing to 15 s.", "Its runs, timed or not, include those on the perfect crystal, and the semilocal search for the defect's structures."]}}